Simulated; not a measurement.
{"formula": "SiS2", "space_group": "P2_1/c", "property": "relaxed structure and formation energy", "method": {"name": "r²SCAN+rVV10", "program": "dft", "known_error": "On layered crystals in our tests, it missed measured formation enthalpies by 0.08 eV per atom and volumes by 1.9% on average. Its competing phases and elements may have used any of our builds. Put on one zero, their energies agreed within 0.13 meV per atom in nine of ten, but about one magnetic run in fifty ended in another state."}, "notes": ["A learned potential took the relaxation's first steps, and DFT finished it. No distortion of lower symmetry was looked for, except any that an order of spins or orbitals brings, so the crystal may be unstable against one.", "The hull is built from a list of measured and predicted phases of these elements, in the same method. Most of those were relaxed by a learned potential and then loosely by DFT, which in a few left the potential's cell as it was.", "A label such as Si1 counts that element's sites, in the structure's order.", "A crystal with this formula and space group has been made, but this one began from another, predicted structure, and needn't have the same arrangement of atoms.", "The formation energy is relative to diamond Si and orthorhombic S₈.", "The gap in r²SCAN+rVV10 is typically 20 to 30% too narrow, by our tests."], "structure": {"cell": {"a": 6.073, "b": 16.091, "c": 5.876, "beta": 101.71}, "sites": [["Si", "4e", 0.1227, 0.0642, 0.1226], ["Si", "4e", 0.365, 0.1947, 0.3569], ["S", "4e", 0.0074, 0.047, 0.758], ["S", "4e", -0.0112, 0.6797, 0.2608], ["S", "4e", 0.4905, 0.1953, 0.7248], ["S", "4e", 0.4764, 0.0787, 0.2447]], "relaxed_in": "r²SCAN+rVV10", "before_relaxation": {"source": "a guess, made by putting other elements into another crystal's structure, and relaxing or resizing it with learned potentials", "space_group": "P2_1/c", "cell": {"a": 6.388, "b": 16.816, "c": 5.922, "beta": 100.85}, "sites": [["Si", "4e", 0.1084, 0.0654, 0.1099], ["Si", "4e", 0.3236, 0.1961, 0.3292], ["S", "4e", 0.0036, 0.0407, 0.7537], ["S", "4e", 0.0101, 0.676, 0.2887], ["S", "4e", 0.4402, 0.1987, 0.6933], ["S", "4e", 0.4411, 0.0855, 0.2245]]}}, "values": {"formation_energy_eV_per_atom": -0.75, "energy_above_hull_meV_per_atom": 0, "cohesive_energy_eV_per_atom": 4.41, "band_gap_eV": 3.55, "gap_is_direct": true, "least_direct_gap_eV": 3.55, "density_g_per_cm3": 2.18, "volume_Å3_per_atom": 23.43, "magnetic_order": "none", "dimensions_of_bonding": 2, "is_polar": false, "nearest_neighbours_Å": {"Si–S": 2.13}, "neighbours": {"Si1": "4 S (3 at 2.13 and 1 at 2.14 Å) [SiS₄ tetrahedron, angles 99 to 117°]", "Si2": "4 S (2 at 2.13 and 2 at 2.14 Å) [SiS₄ tetrahedron, angles 99 to 117°]", "S1": "2 Si at 2.13 Å (81° apart)", "S2": "2 Si at 2.13 and 2.14 Å (81° apart)", "S3": "2 Si at 2.13 and 2.14 Å (107° apart)", "S4": "2 Si at 2.13 and 2.14 Å (81° apart)"}, "shortest_distances_of_other_pairs_Å": {"Si–Si": 2.77}, "lowest_mixture_of_other_formulas": [{"formula": "SiS", "space_group": "Pmna", "share_of_atoms": 0.667, "formation_energy_eV_per_atom": -0.44, "structure_is_from": "the Materials Project"}, {"formula": "S", "share_of_atoms": 0.333}], "energy_above_that_mixture_meV_per_atom": -457}, "measured": ["Measured on SiS2 (Ibam): cohesive energy 4.21 eV per atom (heats of formation).", "Measured on SiS2 (orthorhombic, Ibam): density 2.02 g/cm³.", "Measured on SiS2 (Ibam): density 2020 kg/m³ (298 K).", "Measured on SiS2 (Ibam): formation enthalpy -250.6 kJ/mol (298 K).", "Measured on SiS2 (Ibam): formation enthalpy -250.6 kJ/mol, or -0.8658 eV/atom (298 K).", "Measured on SiS2 (I-42d): volume 21.34 Å³/atom (diffraction)."], "notes_on_the_results": {"notes": ["Through its 4 S, Si1 shares edges with 2 Si. Through its 4 S, Si2 shares an edge with 1 Si, and corners with 2 Si (Si–S–Si 107°).", "The strongest bonds, judged by their lengths, form layers, and the shortest contact between those is S–S at 3.64 Å.", "Another structure of this formula, a measured one (COD 1010272) in space group Ibam, whose strongest bonds, judged by their lengths, form chains, lies 4 meV per atom above the crystal, which counts as a tie, and its volume is about 4% larger.", "No moments survive from a start with parallel spins.", "The band gap is direct, at a point near k = (0.3, 0, −0.55). Here k is in the reciprocal axes of the conventional cell."]}, "run_times": {"relaxation_and_ground_state": ["The learned potential PET-MAD, first guess at the structure, which DFT may not use (24 atoms): 10 s on 4 vCPUs (AMD EPYC).", "r²SCAN+rVV10 single point (24 atoms, 16 k-points, spin-polarised): 8 s on 16 vCPUs (AMD EPYC).", "r²SCAN+rVV10 relaxation, 2 runs (24 atoms): 16 s (72 k-points, 2 steps) and 18 s (16 k-points, 9 steps) on 16 vCPUs (AMD EPYC).", "r²SCAN+rVV10 single point with band energies, 3 runs (24 atoms, 16 k-points): from 13 s (bands at 40 k-points) to 32 s (bands at 55 k-points) on 16 vCPUs, summing to 58 s.", "Together these used 27 vCPU-minutes."]}}